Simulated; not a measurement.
{"formula": "TbCu4Al8", "space_group": "I4/mmm", "property": "surface energy and work function", "of": {"face": "(1 1 0)", "termination": "half a plane of TbCu2, with 2 Al at 1.36 Å beneath it as cut"}, "method": {"name": "r²SCAN on a slab", "program": "our DFT code", "known_error": "In our r²SCAN tests, work functions were 0.2 eV too low on average and up to 0.7 (37 faces of 16 crystals), and five elements' mean surface energies within 21% of measurement; compounds' are untested."}, "notes": ["The surface stress is rough: in our test on one face of a metal, it went from 0.8 to 1.9 N/m with the mesh and the thickness.", "The cut leaves half of one plane on each side, and a face that ends in a whole plane can have very different values.", "The cut breaks 25.4 Cu–Al (2.54 to 2.67 Å), 19.1 Tb–Al (3.04 to 3.19 Å), 9.5 Tb–Cu (3.34 Å), 6.4 Al–Al (2.71 Å) and 3.2 Cu–Cu (2.55 Å) bonds per nm², for the two new faces together.", "The slab is bare and stoichiometric. A learned potential (PET-OMat) chose its cut and starting positions, from which r²SCAN relaxed it. A reconstruction may have been missed, and no other thickness was tried.", "The remaining notes are on the crystal's structure and ground state.", "Tb is calculated as trivalent, with its 4f electrons held in the core, so their moment and levels are left out. Its PAW file is pslibrary's, regenerated with an added f projector that was set by agreement with VASP."], "structure": {"cell": {"a": 8.741, "c": 5.095}, "sites": [["Tb", "2a", 0, 0, 0], ["Cu", "8f", 0.25, 0.25, 0.25], ["Al", "8i", 0.3483, 0, 0], ["Al", "8j", 0.2806, 0.5, 0]], "relaxed_in": "r²SCAN", "starting_structure": "a calculated one from the Materials Project", "slab": {"atoms": 52, "thickness_A": 12.4, "surface_cell": {"a": 6.69, "b": 9.83, "gamma": 73.4}}}, "values": {"surface_energy_J_per_m2": 1.5, "work_function_eV": 3.57, "tensile_surface_stress_averaged_over_directions_N_per_m": 1.1, "outer_atoms_move_out_from_slab_middle_A": {"Cu": -0.32, "Tb": -0.17}}, "ground_state": {"method": "r²SCAN", "program": "our DFT code", "energy_above_hull_meV_per_atom": 0, "magnetic_order_without_4f_moments": "none"}, "notes_on_the_results": {"notes": ["Another cut of this face gives 1.48 J/m², as the mean of its two sides.", "Another cut of this face gives 1.43 J/m², as the mean of its two sides."]}, "run_times": {"this_property": ["The learned potential PET-OMat, first guess at the structure, which DFT may not use (13 atoms): 11 s on 4 vCPUs (Intel Xeon).", "The learned potential PET-OMat, screening and relaxations of candidate slabs, 3 runs (at most 112 atoms): from 47 s (1 face) to 5.8 min (12 faces) on 16 vCPUs, summing to 7.7 min.", "Our DFT code, r²SCAN relaxation in a fixed cell (39 atoms, 40 k-points, cell with vacuum, 4 steps): 3.9 min on 4 vCPUs (Intel Xeon Platinum 8259CL).", "Our DFT code, r²SCAN relaxation in a fixed cell, 2 runs (cell with vacuum): 74 s (39 atoms, 36 k-points, 4 steps) and 2.4 min (78 atoms, 20 k-points, 6 steps) on 16 vCPUs (AMD EPYC).", "Our DFT code, r²SCAN single point, 4 runs: from 42 s (13 atoms, 1,215 k-points) to 6.9 min (39 atoms, 81 k-points, cell with vacuum) on 4 vCPUs, summing to 13 min.", "Our DFT code, r²SCAN single point, 2 runs: 72 s (26 atoms, 630 k-points) and 2.0 min (78 atoms, 42 k-points, cell with vacuum) on 16 vCPUs (AMD EPYC).", "Our DFT code, r²SCAN relaxation in a fixed cell, 4 runs (cell with vacuum): from 19 s (26 atoms, 64 k-points, 4 steps) to 3.5 min (78 atoms, 18 k-points, 5 steps) on 16 vCPUs, summing to 6.4 min.", "Our DFT code, r²SCAN single point, 8 runs: from 14 s (13 atoms, 11×11×11 k-mesh) to 8.5 min (78 atoms, 45 k-points, cell with vacuum) on 16 vCPUs, summing to 19 min.", "Together these used 12 vCPU-hours.", "These runs were for 7 cuts of its faces together."]}}